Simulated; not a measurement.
{"formula": "Li3UO4", "space_group": "I4/mmm", "property": "infrared spectrum", "method": {"name": "r²SCAN+U (U = 1 eV on uranium), from the harmonic vibrations at Γ and the Born charges, with those charges from Berry phases, and with the electronic permittivity in HSE06", "program": "dft", "known_error": "In our tests of r²SCAN on 200 measured infrared and Raman lines of 41 crystals, half of the frequencies were within 1.6% and nine in ten within 7%, soft ones worst, but no intensity was compared with a measurement; none of those tests was on a magnet."}, "notes": ["In our tests HSE06's electronic permittivity was 5% below the measured one in MnO, and 7 to 25% below PBEsol+U's in four oxides.", "Only a few kinds of bond are examined in naming a mode's motion, so it may also stretch others.", "The magnetic order has less symmetry than the atoms, and the modes are averaged over its domains, so any splitting that it causes is left out.", "The lines are at their harmonic, transverse frequencies. Stability away from Γ wasn't calculated. Intensities are areas, averaged over directions and for a mole of the formula as it's written. A relative one has the largest as 100, and is null where symmetry forbids the line. Brackets give the direction of the field that is absorbed. Only the main shares of the kinetic energy are given.", "The values leave out spin–orbit coupling.", "The remaining notes are on the crystal's structure and ground state.", "The ground state's moments on uranium are the spins alone, without the orbital moments that spin–orbit coupling brings. The real moments on uranium, and their order, may be quite different, or they may vanish.", "In our tests on UO₂, CeO₂ and CeF₃, the gap in r²SCAN+U was about 1 to 3 eV too narrow (against the measured gaps in Chen and Kaltsoyannis, J. Phys. Chem. C 126, 11426, 2022; Lukens et al., Chemical Science, 2023; and Itoh et al., Journal of Luminescence, 2009).", "With spin–orbit coupling a gap in r²SCAN+U is usually too narrow, so it needn't be nearer the real one than the gap without.", "r²SCAN+U can choose the wrong magnetic order, or give one to a crystal that really has none."], "structure": {"cell": {"a": 4.473, "c": 8.368}, "sites": [["Li", "2a", 0, 0, 0], ["Li", "4d", 0, 0.5, 0.25], ["U", "2b", 0, 0, 0.5], ["O", "4c", 0, 0.5, 0], ["O", "4e", 0, 0, 0.2601]], "relaxed_in": "r²SCAN+U (U = 1 eV on uranium)", "starting_structure": "a calculated one from the Materials Project"}, "values": {"infrared_active_lines": 9, "strongest_line_cm-1": 462, "its_intensity_km_per_mol": 3101, "total_intensity_km_per_mol": 6760, "highest_polar_longitudinal_frequency_cm-1": 788, "lines": [{"frequency_cm-1": 165, "symmetry": "Eu (⊥ c)", "relative_intensity": 37, "raman_active": false, "kinetic_energy": "O 74%, Li 21%", "motion": "stretches Li–O"}, {"frequency_cm-1": 180, "symmetry": "Eg", "relative_intensity": null, "raman_active": true, "kinetic_energy": "Li 51%, O 49%", "motion": "stretches Li–O"}, {"frequency_cm-1": 181, "symmetry": "A2u (∥ c)", "relative_intensity": 9, "raman_active": false, "kinetic_energy": "Li 88%", "motion": "stretches Li–O"}, {"frequency_cm-1": 189, "symmetry": "Eu (⊥ c)", "relative_intensity": 4, "raman_active": false, "kinetic_energy": "Li 50%, O 50%", "motion": "stretches Li–O"}, {"frequency_cm-1": 262, "symmetry": "Eu (⊥ c)", "relative_intensity": 0, "raman_active": false, "kinetic_energy": "Li 54%, O 30%, U 16%"}, {"frequency_cm-1": 321, "symmetry": "A2u (∥ c)", "relative_intensity": 25, "raman_active": false, "kinetic_energy": "O 82%", "motion": "stretches Li–O"}, {"frequency_cm-1": 327, "symmetry": "B2u", "relative_intensity": null, "raman_active": false, "kinetic_energy": "O 100%"}, {"frequency_cm-1": 369, "symmetry": "Eu (⊥ c)", "relative_intensity": 4, "raman_active": false, "kinetic_energy": "Li 61%, O 36%"}, {"frequency_cm-1": 389, "symmetry": "Eg", "relative_intensity": null, "raman_active": true, "kinetic_energy": "O 51%, Li 49%"}, {"frequency_cm-1": 426, "symmetry": "B1g", "relative_intensity": null, "raman_active": true, "kinetic_energy": "Li 100%", "motion": "stretches Li–O"}, {"frequency_cm-1": 427, "symmetry": "A2u (∥ c)", "relative_intensity": 0, "raman_active": false, "kinetic_energy": "Li 87%", "motion": "stretches Li–O"}, {"frequency_cm-1": 462, "symmetry": "Eu (⊥ c)", "relative_intensity": 100, "raman_active": false, "kinetic_energy": "O 91%", "motion": "stretches U–O"}, {"frequency_cm-1": 592, "symmetry": "A2u (∥ c)", "relative_intensity": 38, "raman_active": false, "kinetic_energy": "O 87%", "motion": "stretches U–O"}, {"frequency_cm-1": 602, "symmetry": "A1g", "relative_intensity": null, "raman_active": true, "kinetic_energy": "O 100%", "motion": "stretches U–O"}]}, "ground_state": {"method": "r²SCAN+U", "program": "dft", "energy_above_hull_meV_per_atom": 0, "magnetic_order": "antiferromagnetic"}, "notes_on_the_results": {"notes": ["By symmetry, the optical modes are A1g + B1g + 2Eg, seen in Raman spectra alone; 4A2u + 5Eu, seen in infrared spectra alone; and B2u, seen in neither.", "The Born charges, as means over directions and each element's atoms, are 1.10 for Li, 5.47 for U and −2.19 for O. A line's dipole needn't follow from the mean Born charges, since their principal values run from −4.75 to −1.26 for O."]}, "run_times": {"this_property": ["r²SCAN+U finite-difference Γ-point phonons with their ground state (16 atoms, 108 k-points, spin-polarised): 9.1 min on 16 vCPUs (Intel Xeon).", "r²SCAN+U single point with Berry-phase polarisation, 5 runs (16 atoms, 180 k-points, spin-polarised): 59 s to 1.8 min each on 4 vCPUs (Intel Xeon), summing to 7.8 min.", "r²SCAN+U single point with Berry-phase polarisation, 7 runs (16 atoms, 180 k-points, spin-polarised): 28 to 84 s each on 16 vCPUs, summing to 6.5 min.", "HSE06 single point (16 atoms, 32 k-points, spin-polarised): 61 s on 16 vCPUs (Intel Xeon).", "HSE06 DFPT permittivity and Born charges with their ground state (16 atoms, 32 k-points, spin-polarised): 8.9 min on 16 vCPUs (Intel Xeon).", "Together these used 7.3 vCPU-hours."]}}